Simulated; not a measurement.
{"formula": "VPdPt6", "space_group": "P4/mmm", "property": "magnetic moments under pressure", "method": {"name": "r²SCAN, from cells of slightly less and more volume with the shape and atoms relaxed, at 0 K", "program": "dft", "known_error": "In our tests of r²SCAN on three strongly magnetic metals, the net moment's fall with pressure was within 12% of the measured one in two of them, but three times too small in YFe₂, and in 29 crystals whose d ln m/d ln V was 1 or more, another meta-GGA found no magnetic order in half, and typically differed by a factor of two in the rest."}, "notes": ["The values leave out spin–orbit coupling.", "The remaining notes are on the crystal's structure and ground state.", "r²SCAN can give a metal moments that are too large, or that the real one lacks, and can choose the wrong order."], "values": {"log_moment_slope_with_log_volume": 3.25, "hydrostatic_bulk_modulus_GPa": 252}, "structure": {"cell": {"a": 3.9, "c": 7.844}, "sites": [["V", "1a", 0, 0, 0], ["Pd", "1b", 0, 0, 0.5], ["Pt", "1c", 0.5, 0.5, 0], ["Pt", "1d", 0.5, 0.5, 0.5], ["Pt", "4i", 0, 0.5, 0.2412]], "relaxed_in": "r²SCAN", "starting_structure": "a calculated one from the Alexandria database"}, "ground_state": {"method": "r²SCAN", "program": "dft", "energy_above_hull_meV_per_atom": 0, "magnetic_order": "antiferromagnetic"}, "notes_on_the_results": {"notes": ["With 2% less and more volume (steps of 0.02 in ln V), and the shape and atoms relaxed, in the same magnetic order, the pressure changes by +5.31 and −4.76 GPa, which is a bulk modulus of 252 GPa. Each 1% of volume changes a by 0.33% and c by 0.35%.", "The integral of the spin density's size, which is 0.22 μB per atom, changes by −6.76% when squeezed and by +6.23% when stretched, so d ln m/d ln V is 3.25."]}, "run_times": {"this_property": ["r²SCAN relaxation in a fixed cell, 7 runs (32 atoms, 243 k-points, spin-polarised): from 1.7 min to 2.6 min (both of those: 2 steps) on 16 vCPUs (AMD EPYC), summing to 15 min."]}}